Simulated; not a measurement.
{"formula": "CsRb2LaBr6", "space_group": "P2_1/c", "property": "Bader charges", "method": {"name": "r²SCAN+rVV10, with Bader's analysis of the density", "program": "our DFT code", "known_error": "In our tests on over 100 crystals, our DFT code's and VASP's mean charges of an element differed by 0.01 e in the median, and by about 0.3 e at most, in perchlorates, where our DFT code's match a calculation with all the electrons."}, "notes": ["A Bader charge is not an oxidation state: in a salt it's usually smaller, and in an alloy it also counts how the atoms share the space.", "Our own script averages the atoms' charges, and gives any maximum of the density on a bond between two like atoms of a non-metal or metalloid to those atoms.", "The remaining notes are on the crystal's structure and ground state.", "The gap of a halide in r²SCAN+rVV10 is typically 25 to 35% too narrow, by our tests."], "values": {"mean_charges_e": {"Cs": 0.85, "Rb": 0.86, "La": 2.02, "Br": -0.76}, "mean_basin_volumes_Å3": {"Cs": 39.5, "Rb": 29.8, "La": 21.6, "Br": 45.5}}, "structure": {"cell": {"a": 8.086, "b": 8.982, "c": 13.276, "beta": 121.57}, "sites": [["Cs", "2a", 0, 0, 0], ["Rb", "4e", 0.1995, 0.086, 0.7369], ["La", "2d", 0.5, 0, 0.5], ["Br", "4e", 0.1497, 0.1634, 0.447], ["Br", "4e", 0.2565, 0.7301, 0.4034], ["Br", "4e", 0.4326, 0.0862, 0.2682]], "relaxed_in": "r²SCAN+rVV10", "starting_structure": "a calculated one from the Alexandria database"}, "ground_state": {"method": "r²SCAN+rVV10", "program": "our DFT code", "energy_above_hull_meV_per_atom": 59, "magnetic_order": "none"}, "notes_on_the_results": {"notes": ["The basins leave out 4% of the cell, where the density is under 0.001 electrons per bohr³."]}, "run_times": {"this_property": ["Our DFT code, r²SCAN+rVV10 single point with Bader charges (20 atoms, 54 k-points): 36 s on 16 vCPUs (Intel Xeon)."]}}